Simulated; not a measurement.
{"formula": "Nb4CoRh5", "space_group": "P-1", "property": "relaxed structure and formation energy", "method": {"name": "r²SCAN", "program": "dft", "known_error": "On magnetic metals in our tests, it missed measured formation enthalpies by 0.08 eV per atom and volumes by 2% on average. Its competing phases and elements may have used any of our builds. Put on one zero, their energies agreed within 0.13 meV per atom in nine of ten, but about one magnetic run in fifty ended in another state."}, "notes": ["A learned potential took the relaxation's first steps, and DFT finished it. No distortion of lower symmetry was looked for, except any that an order of spins or orbitals brings, so the crystal may be unstable against one.", "The hull is built from a list of measured and predicted phases of these elements, in the same method. Most of those were relaxed by a learned potential and then loosely by DFT, which in a few left the potential's cell as it was.", "In our tests the cohesive energies of 22 transition metals missed by 0.4 eV per atom on average, and a compound carries its elements' errors in proportion.", "The states at the Fermi level are averaged over about 0.1 eV.", "A label such as Nb1 counts that element's sites, in the structure's order.", "The formation energy is relative to bcc Nb, ferromagnetic fcc Co (lower in r²SCAN than its usual form) and fcc Rh.", "Our list of phases has no other structure of this formula, so none was compared.", "r²SCAN puts the magnetic metals Cr, Fe and Co too low in energy beside many of their compounds, so one that has been made can seem unstable, most of all where that element is among its competing phases. In our tests, the formation energies of CoSb, Co₂P, Zr₂Co, HfCo₂, FeGe, FeSi and Cr₃Si lay about 0.1 to 0.2 eV per atom above measured ones, but those of Pt's alloys with Cr or Fe (CrPt₃, FePt, FePt₃ and Fe₃Pt) lay about as far below.", "r²SCAN can give a metal moments that are too large, or that the real one lacks, and can choose the wrong order."], "structure": {"cell": {"a": 4.737, "b": 5.485, "c": 6.297, "alpha": 76.57, "beta": 74.43, "gamma": 75.27}, "sites": [["Nb", "2i", 0.1847, 0.3069, 0.6254], ["Nb", "2i", 0.3712, 0.1156, 0.1912], ["Co", "1a", 0, 0, 0], ["Rh", "1c", 0, 0.5, 0], ["Rh", "2i", 0.2138, 0.8085, 0.6005], ["Rh", "2i", 0.3956, 0.602, 0.2044]], "relaxed_in": "r²SCAN", "before_relaxation": {"source": "a calculated one from the Alexandria database", "space_group": "P-1", "cell": {"a": 4.782, "b": 5.531, "c": 6.306, "alpha": 76.63, "beta": 74.71, "gamma": 75.27}, "sites": [["Nb", "2i", 0.1875, 0.3035, 0.6235], ["Nb", "2i", 0.3702, 0.1131, 0.1901], ["Co", "1a", 0, 0, 0], ["Rh", "1c", 0, 0.5, 0], ["Rh", "2i", 0.2129, 0.8078, 0.603], ["Rh", "2i", 0.394, 0.6027, 0.2031]]}}, "values": {"formation_energy_eV_per_atom": -0.387, "energy_above_hull_meV_per_atom": 52, "cohesive_energy_eV_per_atom": 6.15, "band_gap_eV": 0.0, "states_at_fermi_level_per_eV_per_atom": 0.72, "unenhanced_sommerfeld_coefficient_mJ_per_K2_per_mol_of_atoms": 1.69, "density_g_per_cm3": 10.46, "volume_Å3_per_atom": 15.0, "magnetic_order": "antiferromagnetic", "kind_of_order_is_decided_in_this_method": true, "net_moment_μB_per_formula_unit": 0.0, "dimensions_of_bonding": 3, "is_polar": false, "nearest_neighbours_Å": {"Nb–Rh": 2.63, "Nb–Co": 2.64}, "neighbours": {"Nb1": "8 Rh at 2.63 to 2.91 Å, 1 Co at 2.64 Å and 3 Nb (1 at 2.84, 1 at 2.95 and 1 at 2.99 Å) [cuboctahedron]", "Nb2": "2 Co at 2.65 and 2.86 Å, 7 Rh at 2.66 to 2.80 Å and 3 Nb (1 at 2.82, 1 at 2.95 and 1 at 2.99 Å) [cuboctahedron]", "Co": "6 Nb (2 at 2.64, 2 at 2.65 and 2 at 2.86 Å) and 6 Rh (2 at 2.74, 2 at 2.79 and 2 at 2.80 Å) [cuboctahedron]", "Rh1": "4 Nb (2 at 2.65 and 2 at 2.66 Å), 2 Co at 2.74 Å and 6 Rh (2 at 2.76 and 4 at 2.78 Å) [cuboctahedron]", "Rh2": "7 Nb at 2.70 to 2.91 Å, 4 Rh at 2.78 to 2.85 Å and 1 Co at 2.79 Å [cuboctahedron]", "Rh3": "6 Nb at 2.63 to 2.84 Å, 5 Rh at 2.76 to 2.87 Å and 1 Co at 2.80 Å [cuboctahedron]"}, "lowest_mixture_of_other_formulas": [{"formula": "NbRh3", "space_group": "P6_3/mmc", "share_of_atoms": 0.4, "formation_energy_eV_per_atom": -0.582, "structure_is_from": "the Materials Project"}, {"formula": "NbRh", "space_group": "P4/mmm", "share_of_atoms": 0.4, "formation_energy_eV_per_atom": -0.452, "structure_is_from": "the Materials Project"}, {"formula": "NbCo", "space_group": "Pm-3m", "share_of_atoms": 0.2, "formation_energy_eV_per_atom": -0.127, "structure_is_from": "the Materials Project"}], "energy_above_that_mixture_meV_per_atom": 52}, "run_times": {"relaxation_and_ground_state": ["The learned potential PET-OMat, first guess at the structure, which DFT may not use (10 atoms): 8 s on 4 vCPUs (AMD EPYC).", "r²SCAN single point (10 atoms, 60 k-points, spin-polarised): 29 s on 4 vCPUs (Intel Xeon).", "r²SCAN single point, 15 runs: from 9 s (10 atoms, 240 k-points, light settings) to 82 s (10 atoms, 616 k-points, spin-polarised) on 16 vCPUs (Intel Xeon), summing to 9.6 min.", "r²SCAN relaxation, 2 runs (spin-polarised): 56 s (10 atoms, 240 k-points, 5 steps) and 1.9 min (20 atoms, 336 k-points, 4 steps) on 16 vCPUs (Intel Xeon).", "r²SCAN single point with band energies, 2 runs (20 atoms, 336 k-points, bands at 182 k-points, spin-polarised): 97 s to 2.8 min each on 16 vCPUs (Intel Xeon).", "Together these used 4.5 vCPU-hours."]}}